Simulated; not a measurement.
{"series": "CCO* → C2* + O* on Rh(211)", "what_changes": "the layer that covers the face", "about": "These values are gathered from the members' own records, and the series may have further members that aren't given here. A pair of members is compared in the methods that have both. The methods disagree on it if two put it in opposite orders, each by more than any stated margin, and it's otherwise too close to tell if one is within that margin. Signs are counted likewise. A percentage is null where the mean size is within the margin. Agreement between methods doesn't show that they're right.", "quantities": [{"quantity": "the top above the reactants, in eV", "methods_and_checks": ["Plane-wave PAW DFT. rev-vdW-DF2 made the structures and vibrations, from starts that learned potentials proposed, and r²SCAN+rVV10, optB88-vdW and RPBE are single points on those structures. optB88-vdW is close kin to rev-vdW-DF2, so their agreement shows little. RPBE has no dispersion, so it binds large fragments too weakly, to the slab and to each other. A star marks what is adsorbed. Energies are electronic, with no zero-point energy unless they say so. PET-MAD ran with D3 dispersion. A covered cell keeps its whole layer, and no barrier to getting through that is counted. Against 15 barriers of small molecules on Ru, Rh, Ir and NiAl, derived from measurements (three are those of functionals that match molecular beams, one of them RPBE), the mean absolute error was 0.41 eV (46% of the mean size) in rev-vdW-DF2, 0.50 (55%) in r²SCAN+rVV10, 0.35 (39%) in optB88-vdW and 0.16 (18%) in RPBE. On average rev-vdW-DF2 put the 7 from the gas 0.56 eV (77%) too low, the 5 splittings on the surface 0.29 eV (31%) too low and the 3 recombinations 0.28 eV (22%) too high. In rev-vdW-DF2, 29 differences between them of over 0.2 eV (0.87 on average) were 58% off, and 86% had the right sign. So rev-vdW-DF2 missed our pass mark (0.2 eV and 25%, with differences under 50% off and 85% right in sign). RPBE met it. Trends between faces are barely tested. No measured case had a halogen, a precursor or a large ligand, or was on Mo or a silicide. That check is of clean faces. Among spectators only two values were checked, water's binding among O on Ru and CO's barrier to burning among O on Rh (with 0.44 of a layer, against the measured 0.5), and the mean absolute error was 0.18 eV (20% of the mean size) in rev-vdW-DF2, 0.33 (37%) in r²SCAN+rVV10, 0.18 (21%) in optB88-vdW and 0.27 (30%) in RPBE. These are too few for a pass."], "members": [{"member": "none", "rev-vdW-DF2": 1.83, "r²SCAN+rVV10": 1.85, "optB88-vdW": 1.81, "RPBE": 2.15}, {"member": "CHC*, 4 in the cell, or 3.7 a nm²", "note": "Its own record lists doubts. ", "rev-vdW-DF2": 2.64, "r²SCAN+rVV10": 2.68, "optB88-vdW": 2.64, "RPBE": 2.91}], "agreement": {"margin": 0.05, "all methods but RPBE": {"on_each_member's_sign": {"agree": 2, "disagree": 0}, "on_each_pair's_order": {"agree": 1, "disagree": 0}}, "all methods": {"on_each_member's_sign": {"agree": 2, "disagree": 0}, "on_each_pair's_order": {"agree": 1, "disagree": 0}}, "r²SCAN+rVV10 against rev-vdW-DF2": {"on_each_member's_sign": {"agree": 2, "disagree": 0}, "on_each_pair's_order": {"agree": 1, "disagree": 0}, "mean_difference": 0.03, "mean_absolute_difference_as_percent_of_the_mean_size": 1.3, "mean_absolute_difference_in_changes_between_members_as_percent_of_their_mean_size": 2.5}, "optB88-vdW against rev-vdW-DF2": {"on_each_member's_sign": {"agree": 2, "disagree": 0}, "on_each_pair's_order": {"agree": 1, "disagree": 0}, "mean_difference": -0.01, "mean_absolute_difference_as_percent_of_the_mean_size": 0.4, "mean_absolute_difference_in_changes_between_members_as_percent_of_their_mean_size": 2.5}, "RPBE against rev-vdW-DF2": {"on_each_member's_sign": {"agree": 2, "disagree": 0}, "on_each_pair's_order": {"agree": 1, "disagree": 0}, "mean_difference": 0.295, "mean_absolute_difference_as_percent_of_the_mean_size": 13.2, "mean_absolute_difference_in_changes_between_members_as_percent_of_their_mean_size": 6.2}}}]}